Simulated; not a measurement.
{"formula": "SrTe", "space_group": "Fm-3m", "property": "relaxed structure and ground state", "method": {"name": "PBE", "program": "dft", "in_general": "The crystal is relaxed with density functional theory in a plane-wave PAW code, using PBE, a GGA functional, with spin. DFT starts from a learned potential's guess (PET-MAD or PET-OMat) where that lies near the starting structure, and from the starting structure too where the guess goes far. A few collinear magnetic orders are tried wherever a moment survives, and the relaxation keeps the starting symmetry unless such an order lowers it. All this is at 0 K, for perfectly ordered crystals, without zero-point energy, spin–orbit coupling, a Hubbard U or long-range dispersion forces.", "caveats": ["Spin–orbit coupling, which is left out, may narrow this gap. In our tests on 257 tellurides, pooled over methods from PBE and r²SCAN to hybrids and G₀W₀, it took 0.2 eV off the gap in the median, and up to 0.6."]}, "values": {"volume_Å3_per_atom": 37.91, "density_g_per_cm3": 4.71, "formation_energy_eV_per_atom": -1.75, "band_gap_eV": 1.78, "least_direct_gap_eV": 2.5, "magnetic_order": "none"}, "structure": {"cell": {"a": 6.718}, "sites": [["Sr", "4a", 0, 0, 0], ["Te", "4b", 0.5, 0.5, 0.5]], "relaxed_in": "PBE", "starting_structure": "a calculated one from the Materials Project", "before_relaxation": {"space_group": "Fm-3m", "cell": {"a": 6.712}, "sites": [["Sr", "4a", 0, 0, 0], ["Te", "4b", 0.5, 0.5, 0.5]]}}, "notes_on_the_results": {"notes": ["Relaxed SrTe: space group Fm-3m, 2 atoms in the primitive cell, 37.91 Å³ per atom, 4.71 g/cm³", "Neighbours: Sr has 6 Te at 3.36 Å [SrTe₆ octahedron]. Te has 6 Sr at 3.36 Å.", "Formation energy: −1.750 eV per atom, from fcc Sr (space group Fm-3m) and trigonal Te (space group P3_121).", "Magnetism: no moments survive from a start with parallel spins.", "Band gap (PBE): 1.78 eV, indirect, from Γ to X. The least direct gap is 2.50 eV, at X. Spin–orbit coupling, which is left out, may narrow this gap. In our tests on 257 tellurides, pooled over methods from PBE and r²SCAN to hybrids and G₀W₀, it took 0.2 eV off the gap in the median, and up to 0.6."]}, "run_times": {"this_calculation": ["PBE single point (2 atoms, 5×5×5 k-mesh, spin-polarised): 2 s on 4 vCPUs (AMD EPYC).", "PBE relaxation, 2 runs (2 atoms): 2 s (8×8×8 k-mesh, 3 steps) and 3 s (5×5×5 k-mesh, 4 steps) on 4 vCPUs (AMD EPYC).", "PBE single point with band energies, 3 runs (2 atoms, 5×5×5 k-mesh): from 1 s (bands at 47 k-points) to 2 s (bands at 12 k-points) on 4 vCPUs, summing to 4 s.", "Together these used 44 vCPU-seconds."]}}